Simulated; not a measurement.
{"formula": "CrMnFe2", "space_group": "Immm", "property": "plasma frequency and Fermi velocity", "method": {"name": "r²SCAN", "program": "The DFT code and BoltzTraP2 26.3.1", "known_error": "In our tests on 28 metals, its plasma frequencies missed the measured ones by 13% in the median and were mostly too high, most of all in the magnets Fe and FeSn, at 1.7 and 2.6 times the measured."}, "notes": ["BoltzTraP2 interpolated the bands from 645 irreducible k-points. The sums over the Fermi surface are at 300 K, without spin–orbit coupling. The plasma frequency is Drude's, unscreened. All electrons are taken to have one mean free path λ, which isn't calculated. Correlations that make electrons heavier are left out.", "These are the figures of the magnetic order that is given, and can change much with that order.", "The remaining notes are on the crystal's structure and ground state.", "r²SCAN puts the magnetic metals Cr, Fe and Co too low in energy beside many of their compounds, so one that has been made can seem unstable, most of all where that element is among its competing phases.", "r²SCAN can give a metal moments that are too large, or that the real one lacks, and can choose the wrong order."], "values": {"plasma_frequency_eV": 3.89, "rms_fermi_velocity_1e5_m_per_s": 4.39, "resistivity_times_mean_free_path_1e-16_ohm_m2": 15.5, "lowest_plasma_frequency_eV": 2.73, "highest_plasma_frequency_eV": 4.57, "resistivity_times_mean_free_path_along_best_axis_1e-16_ohm_m2": 12.2, "resistivity_times_mean_free_path_along_worst_axis_1e-16_ohm_m2": 27.6, "spin_polarisation_of_current_percent": 21}, "structure": {"cell": {"a": 2.968, "b": 3.965, "c": 8.439}, "sites": [["Cr", "2a", 0, 0, 0], ["Mn", "2c", 0.5, 0.5, 0], ["Fe", "4j", 0.5, 0, 0.2469]], "relaxed_in": "r²SCAN", "starting_structure": "a calculated one from the Alexandria database"}, "ground_state": {"method": "r²SCAN", "program": "dft", "energy_above_hull_meV_per_atom": 52, "magnetic_order": "ferrimagnetic"}, "notes_on_the_results": {"notes": ["The plasma frequency is 4.57 eV along b, 4.12 along a and 2.73 along c, with a root mean square of 3.89.", "The resistivity times λ is 12.2 × 10⁻¹⁶ Ω m² along b, 13.3 along a and 27.6 along c, with a harmonic mean of 15.5.", "The mean plasma frequency is 3.02 eV for the majority spin and 2.45 eV for the minority spin, which add in squares. In these sums the two spins have 0.16 and 0.21 states per eV and atom, with root-mean-square velocities of 5.15 and 3.68 × 10⁵ m/s. With one relaxation time, the current's spin polarisation is 21%, in favour of the majority spin."]}, "run_times": {"this_property": ["r²SCAN single point with band energies, 3 runs (4 atoms, 4,320 k-points, spin-polarised): from 11 s (bands at 645 k-points) to 23 s (bands at 320 k-points) on 16 vCPUs, summing to 57 s.", "BoltzTraP2, band interpolation and Boltzmann transport, 2 runs (4 atoms, 9 bands): 8 s (249 irreducible k-points) and 9 s (645 irreducible k-points) on 4 vCPUs (Intel Xeon).", "Together these used 16 vCPU-minutes."]}}